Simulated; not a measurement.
{"formula": "Sr2AgBiO6", "space_group": "P2_1/c", "property": "effective masses", "method": {"name": "r²SCAN without spin–orbit coupling or phonons, as the bare bands' conductivity masses, averaged over each edge's carriers at 300 K", "program": "The DFT code and BoltzTraP2 26.3.1"}, "notes": ["A carrier's mass is the harmonic mean over directions.", "The distance to the next band is the least at one k-point, among the states within 0.1 eV of the edge.", "Coordinates of k are in the reciprocal axes of the conventional cell.", "The remaining notes are on the crystal's structure and ground state.", "In our tests on oxides and fluorides of Cu or Ag that is beyond divalent, the gap in r²SCAN was typically 45 to 65% narrower than HSE06's, which may itself be too wide."], "caution": "Some of these results are doubtful; see the notes after them.", "values": {"electron_mass_mₑ": 3.6, "electron_masses_by_direction_mₑ": {"along b": 1.9, "at 11° from the normal to the bc plane": 5.7, "at 11° from c": 7.8}, "electron_density_of_states_mass_mₑ": 6.4, "effective_density_of_conduction_states_at_300_K_per_cm3": 4.1e+20, "conduction_bottom_at": "zone-boundary point k = (0.5, 0.5, 0)", "distance_to_the_next_conduction_band_eV": 0.0, "hole_mass_mₑ": 4.9, "hole_masses_by_direction_mₑ": {"along b": 3.4, "at 10° from a": 4.2, "at 10° from the normal to the ab plane": 12}, "hole_density_of_states_mass_mₑ": 7.5, "effective_density_of_valence_states_at_300_K_per_cm3": 5.2e+20, "valence_top_at": "Γ", "distance_to_the_next_valence_band_eV": 0.0}, "structure": {"cell": {"a": 5.346, "b": 5.633, "c": 11.174, "beta": 117.14}, "sites": [["Ag", "2a", 0, 0, 0], ["Sr", "4e", 0.2864, 0.0354, 0.7541], ["Bi", "2d", 0.5, 0, 0.5], ["O", "4e", 0.2113, 0.0169, 0.3025], ["O", "4e", 0.2755, 0.7334, 0.0696], ["O", "4e", 0.3344, 0.2161, 0.0719]], "relaxed_in": "r²SCAN", "starting_structure": "a calculated one from the Alexandria database"}, "ground_state": {"method": "r²SCAN", "program": "dft", "energy_above_hull_meV_per_atom": 46, "magnetic_order": "none"}, "notes_on_the_results": {"notes": ["Two bands meet at the conduction bottom, to within 5 meV."], "on_the_method": {"known_error": "We have no test on bands as narrow as its electrons' and holes', whose masses depend strongly on the functional, and whose real carriers often hop as small polarons."}}, "run_times": {"this_property": ["r²SCAN single point with band energies, 5 runs (20 atoms, 36 k-points): from 11 s (bands at 57 k-points) to 29 s (bands at 320 k-points) on 16 vCPUs (AMD EPYC), summing to 98 s.", "r²SCAN single point with band energies (20 atoms, 36 k-points, bands at 1 k-point): 11 s on 4 vCPUs (AMD EPYC).", "BoltzTraP2, band interpolation and Boltzmann transport (20 atoms, 10 bands, 567 irreducible k-points): 8 s on 4 vCPUs (AMD EPYC).", "Together these used 27 vCPU-minutes."]}}